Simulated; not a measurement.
{"property": "migration barrier of a dopant or an impurity", "host": "BeO", "host_structure": "wurtzite", "guest": "V", "defect": "interstitial V", "charge": 2, "unpaired_electrons": 3, "choice_of_charge": "A rough first look in r²SCAN tried the charges +5, +4, +3 and +2. This one was taken as the lowest of those over part of the gap. It needn't be the stable one at a given Fermi level.", "definition": "The highest point of the lowest path that was found on which the guest can travel without end in at least one direction, counted from the defect's lowest form (a form is a relaxed local minimum), at a fixed charge and spin. As for diffusion in equilibrium, the path needn't pass through that form, though a guest that starts there has to get out of it first. The guest may take a host atom's site while that atom stays beside it (within 3.3 Å for the lowest form, unless the path has a lower one, and about 4.6 Å on the way, or 0.3 Å more in the larger cell). It leaves out the energy to form the defect, and any trapping at others.", "method": "Plane-wave PAW DFT in our DFT code, on the host's r²SCAN lattice, with the supercell fixed and all atoms free. Forms were relaxed from many starts and joined by climbing-image elastic bands, in r²SCAN at 420 eV, in 144 sites with one mean-value k-point. The search then went on from its low forms and hops in 432 sites with the Γ point. In all it took 123 relaxations and 122 bands in r²SCAN. r²SCAN's barrier is from single points on the deciding structures, at 520 eV with one mean-value k-point. HSE06's adds to each of those the change from r²SCAN to HSE06 in the 144-site cell, where both relaxed the forms and the bands. HSE06 had no search of its own. The number of unpaired electrons was held, and a path on which it changes could be lower. A charged cell has a uniform background, and no correction, which would nearly cancel in a barrier. There is no zero-point, thermal, spin–orbit or added dispersion term.", "known_errors": "Against measured barriers of interstitials, r²SCAN missed 13 in covalent semiconductors, mostly silicon, by 0.11 eV on average (at worst 0.75 too low); 5 of H, Li and He in TiO₂, SnO₂ and In₂O₃ by 0.42 eV on average (at worst 1.15 too low); and 10 loosely measured ones, most in nitrides, by 0.43 eV on average (at worst 1.15 too low). HSE06 did about as well. None was of a halogen or in HfO₂, ZrO₂ or Al₂O₃, and a measured barrier can include trapping or be along a harder direction. The search can miss a lower form or path. A second one, with other random starts and twice the effort, moved 3 of 97 barriers by over 0.1 eV. VASP, on the same structures, came within 0.02 eV of 18 r²SCAN barriers of closed-shell defects in hosts with a gap, on average, and 0.11 at worst.", "migration_barrier_eV": {"r2SCAN": 1.74, "HSE06": 1.64}, "r2SCAN_barrier_is_for_travel": "within the (0 0 1) plane", "directions": {"about": "These are r²SCAN's as relaxed, and those by extent count from form A. Directions and planes are in the conventional cell, and stand for their equivalents, which together may span more dimensions than one path does. All but the lowest had a lighter search, and so are upper bounds.", "r2SCAN_barriers_by_extent_of_travel_eV": {"within the (0 0 1) plane": 1.74, "in all three dimensions": 2.06}}, "path": {"about": "Structures and energies here are r²SCAN's as relaxed, before the final single points, and energies count from form A. A letter stands for all of a form's copies by symmetry, and a hop may be taken either way. Up to five of the lowest forms are listed, with those on the path. Other atoms than those named may lie well off their sites.", "forms": {"A": {"r2SCAN_energy_eV": 0.0, "is": "V between the sites. Nearest to the guest are 6 O at 1.95 to 2.08 Å and at least 6 Be at 2.10 to 2.42 Å."}, "B": {"r2SCAN_energy_eV": 0.01, "is": "V between the sites. Nearest to the guest are 6 O at 1.97 to 2.07 Å and at least 6 Be at 2.27 to 2.37 Å."}, "C": {"r2SCAN_energy_eV": 0.28, "is": "V between the sites. Nearest to the guest are 6 O at 1.91 to 2.11 Å and 5 Be at 2.08 to 2.35 Å."}, "D": {"r2SCAN_energy_eV": 0.52, "is": "V 0.3 Å from a site of Be, with a displaced Be atom 2.2 Å from it. Nearest to the guest are 5 O at 1.89 to 2.22 Å and 1 Be at 2.23 Å."}, "E": {"r2SCAN_energy_eV": 0.77, "is": "V on a site of Be, with a displaced Be atom 2.3 Å from it. Nearest to the guest are 4 O at 1.91 to 1.99 Å and 1 Be at 2.33 Å."}, "F": {"r2SCAN_energy_eV": 1.28, "is": "V 0.5 Å from a site of Be, with a displaced Be atom 2.3 Å from it. Nearest to the guest are 4 O at 1.88 to 2.07 Å and 1 Be at 2.30 Å."}}, "hops": [{"hop": 1, "between": ["F", "A"], "largest_moves": "Be by 1.4 Å and V by 1.3 Å", "r2SCAN_energies_along_it_eV": [1.28, 1.74, 1.13, 1.12, 0.99, 0.55, 0.29, 0.27, 0.0], "is_the_highest": true, "its_moments_or_occupations_change_on_the_way": true}, {"hop": 2, "between": ["B", "A"], "largest_moves": "Be by 0.8 Å", "r2SCAN_energies_along_it_eV": [0.01, 0.07, 0.08, 0.05, 0.0]}], "a_sequence_of_hops_that_repeats": [1, 1, 2, 2], "at_the_highest_saddle": "Nearest to the guest are 3 O at 1.83 to 1.99 Å."}, "r2SCAN_as_relaxed_by_sites_in_the_supercell_eV": {"144": 1.74, "432": 1.74, "144, for the larger cell's form and saddle": 1.74}, "structures": {"about": "The cells are the host's r²SCAN ones. The atoms are those within 4.5 Å of the guest, in Å from it, as r²SCAN relaxed them. The saddle needn't lie beside the lowest form.", "space_group": "P6_3mc (186)", "conventional_cell_ang": [[2.69, 0.0, 0.0], [-1.345, 2.33, 0.0], [0.0, 0.0, 4.37]], "supercell_ang": [[0.0, 13.979, 0.0], [-12.106, 6.99, 0.0], [0.0, 0.0, 17.479]], "lowest_form": ["V 0.00 0.00 0.00", "O -1.34 -0.62 1.27", "O 1.34 -0.62 1.27", "O 0.00 -1.46 -1.37", "O 0.00 1.74 1.00", "O 1.34 0.98 -1.26", "O -1.33 0.98 -1.26", "Be 0.00 1.97 -0.74", "Be 1.46 -0.66 -1.56", "Be -1.46 -0.66 -1.56", "Be 0.00 -1.48 1.78", "Be -1.44 0.96 1.70", "Be 1.44 0.96 1.70", "Be 0.00 -2.99 -0.63", "O 0.00 -2.93 1.02", "Be -2.73 1.74 -0.62", "Be 2.73 1.74 -0.62", "O 2.75 -1.42 -1.27", "O -2.75 -1.42 -1.27", "O 2.69 1.72 1.02", "O -2.69 1.72 1.02", "Be 0.00 -1.48 -3.03", "Be 1.36 1.07 -2.94", "Be -1.36 1.07 -2.94", "Be 2.70 -1.39 1.59", "Be -2.70 -1.39 1.59", "O 1.38 -0.60 -3.28", "O 0.00 3.39 -1.22", "O -1.38 -0.60 -3.28", "O 0.00 -1.41 3.34", "Be 0.00 3.32 1.57", "O -1.35 0.98 3.28", "O 1.35 0.98 3.28", "O 0.00 1.78 -3.40", "Be 2.70 -2.95 -0.63", "Be -2.70 -2.95 -0.63", "Be 1.36 -0.61 3.80", "Be -1.36 -0.61 3.80", "O -2.69 -2.93 1.01", "O 2.69 -2.93 1.01", "O -1.35 -3.71 -1.18", "O 1.35 -3.71 -1.18", "Be -4.06 -0.60 -0.63", "Be 4.06 -0.60 -0.63", "Be 0.00 1.75 3.80", "O 4.03 -0.61 1.01", "O -4.03 -0.61 1.01", "Be 1.35 -3.72 1.56", "Be -1.35 -3.72 1.56", "O 4.03 0.95 -1.18", "O -4.03 0.95 -1.18", "Be 2.86 -1.47 -2.92", "Be -2.86 -1.47 -2.92", "Be -1.38 4.12 -0.63", "Be 1.38 4.12 -0.63", "O 1.34 4.06 1.01", "O -1.34 4.06 1.01", "O -2.68 3.28 -1.17", "O 2.68 3.28 -1.17", "Be 0.00 3.37 -2.88", "Be -4.05 0.94 1.56", "Be 4.05 0.94 1.56", "O 2.71 -1.39 3.24", "O -2.71 -1.39 3.24"], "highest_saddle": ["V 0.00 0.00 0.00", "O 0.57 0.42 1.68", "O 0.52 -1.45 -1.12", "O -0.94 1.33 -1.14", "Be -0.86 -2.10 -0.51", "Be 0.52 1.84 -1.34", "O -0.76 -1.90 1.21", "Be -2.31 0.36 -0.48", "Be 0.59 -1.24 1.98", "O -2.07 0.40 1.18", "O 1.87 1.24 -1.00", "Be -0.83 1.24 1.96", "O -2.18 -1.18 -1.00", "Be 1.88 -2.02 -0.45", "O 1.86 -1.93 1.24", "Be 1.95 1.20 1.91", "Be 0.52 -1.24 -2.69", "Be -0.99 2.83 -0.33", "Be -2.15 -1.17 1.78", "O -0.83 2.73 1.26", "O 0.51 0.41 -3.13", "Be -0.93 1.17 -2.83", "Be 3.22 0.37 -0.41", "Be 2.03 2.77 -0.31", "O 3.21 0.40 1.24", "O 3.19 -1.17 -0.96", "O 0.51 3.38 -0.98", "O 1.89 2.73 1.27", "Be 1.95 1.13 -2.76", "Be -2.19 -1.20 -2.67", "O 0.54 -1.21 3.54", "O -0.85 -3.59 -0.98", "O -0.85 1.20 3.53", "O -0.85 -1.96 -3.19", "Be 3.22 -1.16 1.78", "O -3.56 1.17 -0.98", "O -2.22 0.37 -3.20", "Be 0.54 3.51 1.81", "Be -0.81 -3.52 1.77", "Be -3.53 -1.96 -0.43", "Be 0.55 0.40 4.01", "Be -3.52 1.19 1.77", "O 1.89 -3.55 -0.96", "O -3.48 -1.93 1.22", "O 1.92 1.20 3.52", "O 1.89 -1.96 -3.19", "O -2.15 -1.15 3.41", "O -2.22 3.54 -0.96", "O -0.83 2.75 -3.20", "Be 3.22 -1.20 -2.63", "Be 1.88 -3.51 1.77", "Be 0.53 -4.31 -0.43", "O 0.53 -4.28 1.22", "Be -0.84 -3.53 -2.65"]}, "warnings_in_any_run_including_those_set_aside": {"cutoff_below_recommended": "The cutoff of 420 eV is below the recommended 500 eV.", "changed_orbitals": "An atom's p, d or f electrons moved to other orbitals or atoms between two SCF runs.", "changed_spin": "The magnetic moment of an atom or the cell changed by 0.3 Bohr magnetons between two SCF runs.", "neb_electronic_states": "The barrier may be based on energies from two different electronic states.", "neb_end_point": "The last end point is at least 0.406 eV higher than another geometry on the same side of the energy maximum, so the barrier from this end point is underestimated.", "barrier_in_doubt": "The barrier may be inaccurate."}, "run_times": ["a first look at one charge, with several r²SCAN relaxations side by side, in our DFT code (145 atoms): 517 s on 16 vCPUs (AMD EPYC).", "a stretch of the search, which is many r²SCAN relaxations and elastic bands, in our DFT code, 9 runs (145 to 433 atoms): 1,523 to 7,011 s each on 16 vCPUs (AMD EPYC).", "r²SCAN single point, in our DFT code, 4 runs (145 atoms): 23 to 34 s each on 16 vCPUs (AMD EPYC).", "r²SCAN single point, at the higher cutoff and on the finer mesh, in our DFT code, 4 runs (433 atoms): 182 to 241 s each on 16 vCPUs (AMD EPYC).", "relaxations in r²SCAN and then in HSE06, in our DFT code (145 atoms): 116 s on 16 vCPUs (AMD EPYC).", "elastic bands in r²SCAN and then in HSE06, with their ends' relaxations, in our DFT code, 3 runs (145 atoms): 1,534 to 1,715 s each on 16 vCPUs (AMD EPYC).", "HSE06 single point, in our DFT code (145 atoms): 124 s on 16 vCPUs (AMD EPYC)."]}